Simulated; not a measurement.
{"reaction": "[In(H₂O)₆]³⁺ + P₂O₇⁴⁻ ⇌ [In(HP₂O₇)(OH)(H₂O)₃]⁻ + 2 H₂O", "what": "Binding of P₂O₇⁴⁻, to give In(III) with 1 × pyrophosphate, at a net charge of −1", "ligand": {"name": "pyrophosphate", "as_a_neutral_molecule": "H₄P₂O₇", "SMILES_without_its_movable_protons,_and_with_its_donors_numbered": "[O-:1]P([O-:2])(=[O:3])OP([O-:4])([O-:5])=[O:6]"}, "about": "An equilibrium in water at 25 °C and infinite dilution, of the sort that decides what wet etches, cleans and polishes dissolve and keep in solution. A complex here has one central atom, and is given in its lowest form found, with whatever number of bound waters that has. Ions and ligands are crossed to fill series, so many of these species would really precipitate, polymerise or react further, or form too slowly to be seen, and none of that is considered.", "series": ["Binding of P₂O₇⁴⁻, to give M(III) with 1 × pyrophosphate, at a net charge of −1", "Binding of L, with a charge of −4, to give In(III) with 1 × L, at a net charge of −1", "Binding of P₂O₇⁴⁻, to give In(III) with n × pyrophosphate, at a net charge of +3 − 4n"], "method": {"solvent": "There are two models of the water, both inside a continuum. The fuller one gives each solute 12 explicit outer waters, beyond any that are bound to its centre. The other has no outer waters. The continuum has no hydrogen bonds, and hydrates small or highly charged ions too weakly, so without outer waters a reaction that neutralises charge is often too favourable by many powers of ten.", "structures": "The learned potential OrbMol-v2, with a cheap continuum and corrections from DFT, searched the number of bound waters, the donors, the protons' places, the shape and the conformation. The lowest forms were then relaxed in B3LYP-D4 by PySCF, in C-PCM water with SMD's radii, with def2-SVP on H to F, def2-TZVP on heavier atoms (less the main groups' f functions), and diffuse functions on N, chalcogens and halogens. They were ranked by their free energy in ωB97M-V, the main method, less 8 kJ/mol for each bound water, which is our estimate of its gain from outer waters. The lowest was given outer waters, as were any close second and any likely form with one or two more bound waters, which may last only among outer ones. The lowest of those was then taken, by that method and the potential's vibrations, or by DFT's own where those were in doubt. It's used in every method. The model with no outer waters uses the form from which that cluster was begun, which needn't be its own lowest. Except under its clusters, a species is described below as it is with no outer waters.", "outer_waters": "The learned potential searched about 250 arrangements of the outer waters on that form, and B3LYP-D4 relaxed the whole of the likeliest cluster in which the solute keeps its protons and ligands. Its vibrations are from one-sided differences of DFT's forces, less the potential's estimate of their anharmonic error. A solute X has the chemical potential of X(H₂O)₁₂, less that of (H₂O)₁₂ at a twelfth of the liquid's concentration. One minimum so stands for the liquid's many arrangements. Bound waters may come off as it relaxes, which leaves more than 12 outer ones, and those further ones are subtracted at water's own chemical potential. The solute's conformation isn't searched again among the waters, so it may keep an inner hydrogen bond that they would really open. A free ligand, or an ion with only water's ligands, usually has the mean of two or three independent searches. Any CCSD(T) value with outer waters is ωB97M-V's, plus what CCSD(T) changes in the reaction without them, in which each proton is for this counted as H₃O⁺ less H₂O. There is none if a species has another form among the waters.", "free_energies": "All methods share the terms for nuclear motion: a rigid rotor with B3LYP-D4's unscaled harmonic vibrations, from differences of its forces, with Grimme's free-rotor entropy for modes under about 100 cm⁻¹. Small imaginary wavenumbers, which waters' nearly free turns often give, count as real. The terms include the spin's multiplicity and the symmetry number, which for a complex and its clusters is that of its donors on the nearest ideal polyhedron, halved if it's chiral and its ligand isn't. A linear complex has the whole molecule's, if that is larger. Other forms, conformers and orbital degeneracy aren't counted. Solutes are at 1 mol/L, and water is the pure liquid.", "energies": "Final energies are single points by PySCF, in the def2-TZVPD basis with density fitting, in SMD's continuum of water at 25 °C, with SMD18's radii for Br and I and at least 2 Å for each metal. Elements past Kr have def2's scalar-relativistic core potentials, and there is no other relativity, no spin–orbit coupling and no counterpoise correction. The second continuum is C-PCM, with 1.2 times the van der Waals radii (1.32 Å for H, and at least 2.4 Å for metals) and no surface tensions. The values in a vacuum are on the same structures. There most ions with two or more negative charges don't bind their last electrons, which only the basis holds in. ωB97M-V was repeated in def2-QZVPPD, as a check of the basis. Psi4 repeated ωB97M-V as a second code, with PCMSolver's IEF-PCM on the same spheres, in the median of five tilings. It began from PySCF's orbitals in a small basis, and took from PySCF SMD's surface tensions and any core potentials' integrals.", "water": "With outer waters, a water molecule's chemical potential is the step from (H₂O)₁₂ to (H₂O)₁₃, by the means of about 16 searches of each. Without them, it's that of one molecule in the continuum, at 55.34 mol/L.", "properties": "Charges, spins and Wiberg's bond orders are of ωB97M-V's orbitals in SMD, in intrinsic atomic orbitals that are built on the free atoms' Hartree–Fock orbitals. The frontier levels are that calculation's too, where the lowest empty one is often a diffuse state, and the dipole is about the centre of mass.", "tests": "Of 464 species that were searched again with twice the starts, 13 came out over 14 kJ/mol lower with outer waters, which is 2.5 powers of ten in a constant, and 13 as much higher. The largest fall was 25 kJ/mol. Of 925 searches of outer waters on ions that had several, 1 ended over 25 kJ/mol above their middle one, or the lower of two. Such a stray is left out, but wouldn't be noticed in a complex with a ligand, which nearly always has only one. In 189 reactions with no outer waters, ωB97M-V/def2-QZVPPD was 2.9 kJ/mol from the main method on average (4.2% of their free energies' mean size). In 189 reactions with no outer waters, ωB97M-V by Psi4 was 0.9 kJ/mol from the main method on average (1.3% of their free energies' mean size).", "runs": "The runs below include those on rival forms, whose warnings needn't apply to the forms that are used."}, "results": [{"model": "with 12 outer waters", "equation": "[In(H₂O)₆]³⁺ + P₂O₇⁴⁻ ⇌ [In(HP₂O₇)(OH)(H₂O)₃]⁻ + 2 H₂O", "known_error": "Against 553 binding constants that were measured, or follow from measured constants, ωB97M-V's values with 12 outer waters were 2.5 powers of ten off on average (50% of their mean size), with a mean error of +1.8. The other methods' average misses were: PBE0-D3(BJ) 3.3, r²SCAN-D4 2.9, CCSD(T) 2.5 (on 131). Between like-charged cases that differ only in the ion or the ligand, the 2741 changes were off by 67% of their measured mean size, and 92% of the 1754 of a power of ten or more had the right sign. Within one oxidation state, the 2708 changes were off by 67% of their measured mean size, and 92% of the 1736 of a power of ten or more had the right sign. The check of ωB97M-V, whose marks were 2 powers of ten, 50% and 85%, was missed. For the 172 with a ligand that we class, like this one, as binding by two donors, the mean error was +2.3, with a standard deviation of 1.8. For the 6 with this case's charges, the mean error was +11.4, with a standard deviation of 2.8. For the 17 with this ion, the mean error was +0.4, with a standard deviation of 2.4. For the 2 with this ligand, the mean error was +4.5.", "scatter": "Independent searches of one solute's outer waters scatter by about 6 kJ/mol, which here is a standard deviation of about 1.4 in the value.", "log₁₀ K of binding": {"ωB97M-V": 13.3, "PBE0-D3(BJ)": 14.4, "r²SCAN-D4": 13.1}, "agreement": "The 3 methods agree in sign, and span 1.3, or 10% of ωB97M-V's value. They share the structures and the model of the water, whose errors aren't in that spread."}, {"model": "with no outer waters", "equation": "[In(H₂O)₆]³⁺ + P₂O₇⁴⁻ ⇌ [In(HP₂O₇)(OH)(H₂O)₃]⁻ + 2 H₂O", "known_error": "Against 553 binding constants that were measured, or follow from measured constants, ωB97M-V's values with no outer waters were 9.3 powers of ten off on average (185% of their mean size), with a mean error of +9.3. The other methods' average misses were: PBE0-D3(BJ) 10.0, r²SCAN-D4 10.1, LC-ωPBE-D3(BJ) 10.4, CCSD(T) 9.1 (on 188). Between like-charged cases that differ only in the ion or the ligand, the 2741 changes were off by 121% of their measured mean size, and 93% of the 1754 of a power of ten or more had the right sign. Within one oxidation state, the 2708 changes were off by 120% of their measured mean size, and 93% of the 1736 of a power of ten or more had the right sign. The check of ωB97M-V, whose marks were 2 powers of ten, 50% and 85%, was missed. For the 172 with a ligand that we class, like this one, as binding by two donors, the mean error was +9.8, with a standard deviation of 4.6. For the 6 with this case's charges, the mean error was +37.6, with a standard deviation of 11.6. For the 17 with this ion, the mean error was +11.2, with a standard deviation of 5.1. For the 2 with this ligand, the mean error was +19.2.", "log₁₀ K of binding": {"ωB97M-V": 41.8, "PBE0-D3(BJ)": 43.4, "r²SCAN-D4": 43.6, "LC-ωPBE-D3(BJ)": 42.2}, "agreement": "The 4 methods agree in sign, and span 1.8, or 4% of ωB97M-V's value. They share the structures and the model of the water, whose errors aren't in that spread.", "in_another_continuum": {"ωB97M-V in C-PCM": 71.8}, "repeats": {"ωB97M-V": 41.84, "ωB97M-V/def2-QZVPPD": 42.02, "ωB97M-V by Psi4": 41.65}}], "free_energy's_parts_kJ_per_mol": {"ωB97M-V energy in a vacuum": -4892.7, "ωB97M-V SMD solvation": 4661.1, "B3LYP-D4 nuclear motion, with spin and symmetry": -7.2, "total with no outer waters": -238.8, "ωB97M-V change to the model with outer waters": 162.7, "total with 12 outer waters": -76.1}, "species": [{"species": "[In(H₂O)₆]³⁺", "spin": "singlet", "coordination_number": 6, "shape": "octahedral", "bonds_to_the_centre": [{"donor": "H₂O", "B3LYP-D4_lengths_Å": [2.191, 2.192, 2.193, 2.193, 2.197, 2.199], "ωB97M-V_bond_orders": [0.33, 0.33, 0.33, 0.33, 0.33, 0.33]}], "ωB97M-V_charges_e": {"In": 1.79, "H₂O, on average": 0.2}, "most_positive_proton": {"on": "O", "ωB97M-V_charge_e": 0.451, "B3LYP-D4_bond_length_Å": 0.974}, "ωB97M-V_levels_eV": {"highest filled": -13.05, "lowest empty": -0.287}, "ωB97M-V_dipole_D": 6.04, "ωB97M-V_SMD_solvation_energy_kJ_per_mol": -1974.4, "B3LYP-D4_zero_point_energy_kJ_per_mol": 389.9, "symmetry_number": 24, "searched": {"relaxations by the learned potential": 264, "constitutions ranked by DFT": 9, "forms that DFT began to relax": 6}, "other_forms": [{"form": "[In(H₂O)₇]³⁺", "spin": "singlet", "shape": "capped trigonal prismatic", "donors": {"H₂O": 7}, "free_energy_above_it_with_no_outer_waters_kJ_per_mol": {"ωB97M-V": 15.3, "PBE0-D3(BJ)": 21.7, "r²SCAN-D4": 11.4, "LC-ωPBE-D3(BJ)": 23.9}}, {"form": "[In(H₂O)₈]³⁺", "spin": "singlet", "shape": "square antiprismatic", "donors": {"H₂O": 8}, "free_energy_above_it_with_no_outer_waters_kJ_per_mol": {"ωB97M-V": 23.5, "PBE0-D3(BJ)": 35.5, "r²SCAN-D4": 18.6, "LC-ωPBE-D3(BJ)": 40.1}}], "forms_compared_with_outer_waters": {"about": "Each is from its own search, and as DFT left it. Their free energies are by ωB97M-V and the learned potential's vibrations, and are unsure by about 10 kJ/mol. ", "forms": [{"form": "[In(H₂O)₆]³⁺", "spin": "singlet", "shape": "octahedral", "donors": {"H₂O": 6}, "free_energy_kJ_per_mol": 0}, {"form": "[In(H₂O)₈]³⁺", "spin": "singlet", "shape": "dodecahedral", "donors": {"H₂O": 8}}]}, "its_clusters_with_outer_waters": [{"hydrogen_bonds_given_to_the_outer_waters": 12, "hydrogen_bonds_taken_from_them": 3, "ωB97M-V_charge_on_them_e": 0.91, "B3LYP-D4_bonds_to_the_centre_Å": {"H₂O": [2.196, 2.199, 2.2, 2.203, 2.204, 2.215]}, "ωB97M-V_chemical_potential_less_that_with_no_outer_waters_kJ_per_mol": -68.6}, {"hydrogen_bonds_given_to_the_outer_waters": 12, "hydrogen_bonds_taken_from_them": 2, "ωB97M-V_charge_on_them_e": 0.98, "B3LYP-D4_bonds_to_the_centre_Å": {"H₂O": [2.168, 2.185, 2.198, 2.198, 2.219, 2.233]}, "ωB97M-V_chemical_potential_less_that_with_no_outer_waters_kJ_per_mol": -74.7}]}, {"species": "P₂O₇⁴⁻", "spin": "singlet", "ωB97M-V_most_negative_donor's_charge_e": -1.22, "ωB97M-V_levels_eV": {"highest filled": -8.695, "lowest empty": 1.201}, "ωB97M-V_dipole_D": 1.78, "ωB97M-V_SMD_solvation_energy_kJ_per_mol": -3196.1, "B3LYP-D4_zero_point_energy_kJ_per_mol": 72.6, "symmetry_number": 2, "searched": {"relaxations by the learned potential": 220, "constitutions ranked by DFT": 1, "forms that DFT began to relax": 5}, "its_clusters_with_outer_waters": [{"hydrogen_bonds_given_to_the_outer_waters": 0, "hydrogen_bonds_taken_from_them": 14, "ωB97M-V_charge_on_them_e": -1.09, "ωB97M-V_chemical_potential_less_that_with_no_outer_waters_kJ_per_mol": -116.8}, {"hydrogen_bonds_given_to_the_outer_waters": 0, "hydrogen_bonds_taken_from_them": 16, "ωB97M-V_charge_on_them_e": -1.15, "ωB97M-V_chemical_potential_less_that_with_no_outer_waters_kJ_per_mol": -116.4}, {"hydrogen_bonds_given_to_the_outer_waters": 0, "hydrogen_bonds_taken_from_them": 14, "ωB97M-V_charge_on_them_e": -1.08, "ωB97M-V_chemical_potential_less_that_with_no_outer_waters_kJ_per_mol": -119.3}]}, {"species": "[In(HP₂O₇)(OH)(H₂O)₃]⁻", "spin": "singlet", "coordination_number": 6, "shape": "octahedral", "opposite_each_other": ["H₂O and H₂O", "H₂O and phosphoryl O of HP₂O₇", "OH and phosphoryl O of HP₂O₇"], "bonds_to_the_centre": [{"donor": "phosphoryl O of HP₂O₇", "B3LYP-D4_lengths_Å": [2.16, 2.197], "ωB97M-V_bond_orders": [0.39, 0.35]}, {"donor": "OH", "B3LYP-D4_lengths_Å": [2.058], "ωB97M-V_bond_orders": [0.59]}, {"donor": "H₂O", "B3LYP-D4_lengths_Å": [2.25, 2.278, 2.285], "ωB97M-V_bond_orders": [0.29, 0.26, 0.27]}], "ωB97M-V_charges_e": {"In": 1.58, "HP₂O₇": -2.28, "H₂O, on average": 0.11, "OH": -0.62}, "the_ligands'_movable_protons_are_on": {"phosphoryl O": 1}, "most_positive_proton": {"on": "O", "ωB97M-V_charge_e": 0.439, "B3LYP-D4_bond_length_Å": 0.973}, "ωB97M-V_levels_eV": {"highest filled": -9.961, "lowest empty": 0.28}, "ωB97M-V_dipole_D": 24.33, "ωB97M-V_SMD_solvation_energy_kJ_per_mol": -447.8, "B3LYP-D4_zero_point_energy_kJ_per_mol": 337.9, "symmetry_number": 1, "searched": {"relaxations by the learned potential": 264, "constitutions ranked by DFT": 32, "forms that DFT began to relax": 9}, "other_forms": [{"form": "[In(H₂P₂O₇)(OH)₂(H₂O)₂]⁻", "spin": "singlet", "shape": "octahedral", "donors": {"phosphoryl O of H₂P₂O₇": 2, "OH": 2, "H₂O": 2}, "the_ligands'_movable_protons_are_on": {"phosphoryl O": 2}, "free_energy_above_it_with_no_outer_waters_kJ_per_mol": {"ωB97M-V": 2.0, "PBE0-D3(BJ)": -0.8, "r²SCAN-D4": -3.2, "LC-ωPBE-D3(BJ)": 0.5}}, {"form": "[In(HP₂O₇)(OH)(H₂O)₂]⁻", "spin": "singlet", "shape": "trigonal bipyramidal", "donors": {"phosphoryl O of HP₂O₇": 2, "OH": 1, "H₂O": 2}, "the_ligands'_movable_protons_are_on": {"phosphoryl O": 1}, "free_energy_above_it_with_no_outer_waters_kJ_per_mol": {"ωB97M-V": 17.0, "PBE0-D3(BJ)": 12.3, "r²SCAN-D4": 20.7, "LC-ωPBE-D3(BJ)": 12.1}}], "B3LYP-D4_harmonic_wavenumbers_cm⁻¹": "59 64 76 92 96 110 122 123 133 138 144 154 178 197 213 238 273 287 293 312 320 332 345 374 413 444 449 454 480 497 503 518 542 583 592 601 665 672 792 868 875 917 966 989 1023 1044 1049 1170 1182 1569 1592 1603 2831 3280 3734 3740 3786 3786 3804 3812", "B3LYP-D4_atoms_Å": "In 0.000 0.000 0.000; O -0.914 0.044 -1.957; P -0.970 -1.179 -2.905; O -1.669 -0.906 -4.196; O 0.378 -1.871 -2.983; O -1.974 -2.249 -2.092; P -2.191 -2.340 -0.514; O -0.865 -2.013 0.163; O -2.549 -3.871 -0.280; O -3.354 -1.515 -0.071; O 0.760 -0.548 2.076; O 0.910 1.841 0.121; O -2.012 0.676 0.845; O 1.764 -1.002 -0.974; H 1.343 -1.431 -1.796; H 0.837 -1.505 2.233; H 0.272 2.493 0.450; H -2.668 -0.039 0.624; H -1.856 -4.499 -0.550; H -2.014 0.755 1.813; H 1.631 -0.171 2.288; H 2.130 -1.727 -0.442", "its_clusters_with_outer_waters": [{"hydrogen_bonds_given_to_the_outer_waters": 6, "hydrogen_bonds_taken_from_them": 8, "ωB97M-V_charge_on_them_e": -0.03, "B3LYP-D4_bonds_to_the_centre_Å": {"phosphoryl O of HP₂O₇": [2.171, 2.204], "OH": [2.079], "H₂O": [2.238, 2.26, 2.27]}, "ωB97M-V_chemical_potential_less_that_with_no_outer_waters_kJ_per_mol": -44.5}], "the_first_cluster's_B3LYP-D4_atoms_Å": "In 0.000 0.000 0.000; O -0.829 -0.198 -1.997; P -0.546 -1.399 -2.916; O -1.278 -1.339 -4.228; O 0.941 -1.697 -2.997; O -1.230 -2.692 -2.134; P -1.295 -2.948 -0.556; O -0.152 -2.197 0.102; O -1.022 -4.478 -0.390; O -2.665 -2.554 -0.058; O 0.872 -0.363 2.064; O 0.193 2.061 0.196; O -2.105 0.085 0.756; O 2.007 -0.371 -0.971; H 1.784 -0.943 -1.765; H 0.281 -0.957 2.606; H 1.003 2.336 -0.275; H -2.511 -0.802 0.631; H -1.771 -5.089 -0.746; H -2.143 0.312 1.731; H 0.869 0.510 2.530; H 2.572 -0.895 -0.341; O -0.812 -1.754 3.611; H -0.475 -2.228 4.385; H -1.563 -2.300 3.251; O 1.614 -4.050 -4.152; H 1.426 -3.184 -3.704; H 2.484 -3.937 -4.564; O -4.636 -1.579 -1.648; H -5.457 -1.997 -1.349; H -3.932 -1.947 -1.058; O -3.797 -2.431 -4.146; H -2.907 -2.008 -4.208; H -4.148 -2.126 -3.276; O -2.921 -3.109 2.607; H -3.737 -2.705 2.938; H -2.910 -2.917 1.638; O -3.216 -5.053 -3.826; H -3.853 -5.545 -4.365; H -3.454 -4.093 -3.946; O 3.186 -1.610 1.094; H 2.484 -1.194 1.641; H 4.019 -1.232 1.413; O 0.347 2.193 2.809; H 0.328 2.315 1.807; H 0.869 2.919 3.179; O -0.530 -3.445 -5.925; H 0.239 -3.767 -5.407; H -0.848 -2.686 -5.387; O -2.864 -5.973 -1.337; H -3.689 -5.866 -0.839; H -3.057 -5.625 -2.253; O 2.657 2.319 -1.380; H 2.574 1.344 -1.299; H 3.452 2.544 -0.875; O -1.993 0.760 3.340; H -1.600 -0.086 3.646; H -1.225 1.371 3.276"}], "run_times": ["a search by a learned potential (OrbMol-v2, with a cheap continuum), with single points by B3LYP-D4 in C-PCM water in PySCF, 2 runs (3 to 25 atoms): 18 to 179 s each on 8 vCPUs (AMD EPYC).", "relaxation of the likeliest forms by B3LYP-D4 in C-PCM water, in PySCF, 3 runs (9 to 25 atoms): 99 to 591 s each on 8 vCPUs (AMD EPYC, Intel Xeon).", "a search by a learned potential (OrbMol-v2, with a cheap continuum), with single points and forces by B3LYP-D4 in C-PCM water in PySCF (25 atoms): 411 s on 8 vCPUs (AMD EPYC).", "relaxation of the likeliest forms by B3LYP-D4 in C-PCM water, in PySCF (3 atoms): 17 s on 4 vCPUs (AMD EPYC).", "vibrations by B3LYP-D4 in C-PCM water, in PySCF, 2 runs (3 to 9 atoms): 5 to 274 s each on 4 vCPUs (AMD EPYC).", "def2-TZVPD single points in PySCF, in four functionals in SMD water, and in ωB97M-V also in C-PCM and a vacuum, 8 runs (3 to 25 atoms): 11 to 780 s each on 4 vCPUs (AMD EPYC, Intel Xeon).", "vibrations by B3LYP-D4 in C-PCM water, in PySCF, 6 runs (19 to 25 atoms): 238 to 879 s each on 16 vCPUs (AMD EPYC, Intel Xeon).", "a search of outer waters by a learned potential (OrbMol-v2, with a cheap continuum), 9 runs (45 to 61 atoms): 717 to 1,294 s each on 32 vCPUs (AMD EPYC, Intel Xeon).", "relaxation with outer waters by B3LYP-D4 in C-PCM water, in PySCF, 7 runs (45 to 61 atoms): 725 to 1,776 s each on 16 vCPUs (AMD EPYC, Intel Xeon).", "def2-TZVPD single points in PySCF, in three functionals in SMD water, 5 runs (45 to 55 atoms): 686 to 1,727 s each on 16 vCPUs (AMD EPYC, Intel Xeon).", "def2-TZVPD single points in PySCF, in three functionals in SMD water, 4 runs (58 to 61 atoms): 775 to 1,000 s each on 32 vCPUs (AMD EPYC, Intel Xeon).", "vibrations with outer waters by B3LYP-D4 in C-PCM water, in PySCF, 14 runs (45 to 58 atoms): 1,165 to 5,306 s each on 32 vCPUs (AMD EPYC, Intel Xeon).", "a search by a learned potential (OrbMol-v2, with a cheap continuum), with single points by B3LYP-D4 in C-PCM water in PySCF (9 atoms): 36 s on 16 vCPUs (Intel Xeon).", "a search by a learned potential (OrbMol-v2, with a cheap continuum), with single points and forces by B3LYP-D4 in C-PCM water in PySCF (28 atoms): 761 s on 16 vCPUs (Intel Xeon).", "relaxation of the likeliest forms by B3LYP-D4 in C-PCM water, in PySCF (28 atoms): 1,110 s on 16 vCPUs (AMD EPYC).", "def2-TZVPD single points in PySCF, in four functionals in SMD water, and in ωB97M-V also in C-PCM and a vacuum, 3 runs (22 to 25 atoms): 525 to 731 s each on 8 vCPUs (AMD EPYC).", "a search for forms with more bound waters by a learned potential (OrbMol-v2, with a cheap continuum), with single points by B3LYP-D4 in C-PCM water in PySCF (25 atoms): 87 s on 8 vCPUs (AMD EPYC).", "relaxation with outer waters by B3LYP-D4 in C-PCM water, in PySCF, 2 runs (58 atoms): 1,112 to 2,226 s each on 32 vCPUs (AMD EPYC, Intel Xeon).", "ωB97M-V/def2-QZVPPD single point in SMD water, in PySCF (19 atoms): 161 s on 8 vCPUs (AMD EPYC).", "ωB97M-V/def2-QZVPPD single point in SMD water, in PySCF, 2 runs (3 to 9 atoms): 8 to 115 s each on 4 vCPUs (AMD EPYC).", "ωB97M-V/def2-QZVPPD single point in SMD water, in PySCF (22 atoms): 238 s on 16 vCPUs (AMD EPYC)."]}